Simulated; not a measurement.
{"formula": "Ag2TeS3", "space_group": "Cc", "property": "point defect", "of": {"defect": "Sb on Te's site"}, "method": {"name": "r²SCAN supercell at one k-point, searched from several starting structures in PBEsol, corrected for its size, and set against HSE06's band edges", "program": "VASP 6.6.1, with our DFT code for the band edges and the permittivity, and pydefect 0.10.1 for the correction"}, "notes": ["Charges from +3 to −1 were calculated, in a supercell of 48 atoms whose images lie 11.4 Å apart. There, at one mean-value k-point, away from Γ, VASP relaxed 15 defect structures with PBEsol, and then, with r²SCAN, the best at each charge that the defect held. A relaxation stops, often at its first step in the second functional, once it is predicted to gain under 4 meV more in the first or 8 meV in the second, and that gain is counted. One that runs out of steps may have up to 50 meV left. The size correction (after Kumagai and Oba) uses a static permittivity of 10.0 to 14.6 by axis.", "The remaining notes are on the crystal's structure and ground state.", "r²SCAN puts Cu's and Ag's filled d levels too high, so such a compound's gap is typically 0.6 to 1.1 eV too narrow, and can close."], "caution": "Some of these results are doubtful; see the notes after them.", "values": {"host_band_gap_eV": 2.27, "stable_charges": [1, -1], "transition_levels": [{"charges": "+1/-1", "above_valence_band_eV": 0.4, "below_conduction_band_eV": 1.87}], "formation_energy_with_fermi_level_at_valence_band_top_eV": {"+2": 0.79, "+1": 0.48, "0": 1.18, "-1": 1.27}, "formation_energy_with_fermi_level_in_mid_gap_eV": 0.14, "growth_for_these_energies": {"favours_the_defect": "most", "chemical_potentials_from_elements_at_0_K_eV": {"Sb": -0.81, "Te": -0.06}, "in_equilibrium_with": ["solid AgS₂ (structure by analogy)", "solid AgSbS₂ from the Materials Project", "solid Ag₃SbS₃ from the Materials Project"]}}, "structure": {"cell": {"a": 6.832, "b": 11.562, "c": 7.987, "beta": 115.79}, "sites": [["Ag", "4a", 0, 0.0499, 0], ["Ag", "4a", 0.004, 0.2808, 0.455], ["Te", "4a", 0.0149, 0.3954, 0.9857], ["S", "4a", 0.2308, 0.2287, 0.1007], ["S", "4a", 0.2598, 0.4601, 0.6801], ["S", "4a", 0.281, 0.128, 0.6375]], "relaxed_in": "r²SCAN", "starting_structure": "a measured one from the Crystallography Open Database"}, "ground_state": {"method": "r²SCAN", "program": "our DFT code", "energy_above_hull_meV_per_atom": 0, "magnetic_order": "none"}, "notes_on_the_results": {"notes": ["Aligned by the mean electrostatic potential, HSE06's valence-band top lies 0.47 eV below r²SCAN's, and its conduction-band bottom 0.23 eV above r²SCAN's, whose gap is 1.57 eV with the supercell's settings. These values leave out spin–orbit coupling, which narrows the ground state's gap by 0.04 eV. Unless it is said below, a deep level stays put while those edges move, so its depth changes by that edge's shift.", "The level (+1/−1) takes more than one electron at once (negative U), and there the charge 0 lies 0.31 eV higher.", "At a charge of −1, it has 3 S at 2.43 to 2.48 Å, where Te had 3 S at 2.36 to 2.40 Å. At a charge of +1, it has 4 S at 2.41 to 2.93 Å, where Te had 3 S at 2.36 to 2.40 Å, and lies 0.5 Å off the site, and 2 S atoms have moved 0.8 to 1.0 Å off their sites, and two S have formed a bond of 2.12 Å.", "With the Fermi level less than 1.00 eV below the conduction-band bottom its energy is below zero, so it would form until it had pushed the Fermi level back.", "At a charge of +2, where it isn't stable, the last carriers may be the band's own, which only so small a cell holds near the defect. Only the nearest neighbours are listed, so longer bonds may be left out."], "on_the_method": {"known_error": "Twenty donors' levels were 0.15 eV from measured ones on average, but the seven deeper than 0.1 eV were 0.4 off and the worst 1.4; formation energies were 0.5 eV off for Schottky and Frenkel pairs, nearly all in halides, and a like calculation of neutral oxygen vacancies was 0.8 eV off."}}, "run_times": {"this_property": ["Our DFT code, r²SCAN single point (12 atoms, 36 k-points): 12 s on 4 vCPUs (Intel Xeon).", "Our DFT code, HSE06 single point with band energies (12 atoms, 36 k-points, bands at 3 k-points): 1.9 min on 16 vCPUs (Intel Xeon).", "Our DFT code, r²SCAN single point with band energies (12 atoms, 84 k-points, bands at 4 k-points): 25 s on 4 vCPUs (Intel Xeon).", "Our DFT code, r²SCAN DFPT Γ-point phonons, permittivity and Born charges with their ground state (12 atoms, 63 k-points, further k-points of its own for the field's response): 84 s on 16 vCPUs (AMD EPYC).", "pydefect, finite-size charge corrections, 16 runs: 2 to 3 s each on 4 vCPUs, summing to 43 s.", "Its runs, timed or not, include those on the perfect crystal, and any on an element, but not those behind its hull of competing phases."]}}